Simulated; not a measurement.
{"material": "amorphous Ge₃₁Si₂₂Te₃₀Se₁₇", "nominal_atomic_percent": {"Ge": 31.0, "Se": 17.0, "Si": 22.0, "Te": 30.0}, "how_its_cells_were_made": "A learned potential (a NEP) cooled 6 melts of about 100 atoms (starting temperature 1200 K) at 0.7 K/ps, under 0.3 GPa, and another, PET-MAD, annealed them. VASP, in r²SCAN+rVV10 without spin, then relaxed each glass's atoms and volume at 0 K. The melts were cooled under a load, which was chosen to bring six trial glasses near their measured densities. So fast a quench leaves more disorder than a real glass has, and the composition may really crystallise or unmix.", "cell": "Number 5 of 6. One cell's values scatter about the glass's.", "atoms_in_the_cell": {"Ge": 31, "Se": 17, "Si": 22, "Te": 30}, "structure": {"method": "A learned potential's quench, last relaxed in r²SCAN+rVV10 by our DFT code.", "cubic_cell_side_angstrom": 14.412, "positions_angstrom": {"Ge": [[3.24, 9.28, 11.65], [12.21, 2.58, 3.18], [13.13, 0.66, 6.37], [12.7, 11.24, 7.32], [2.54, 11.49, 8.83], [13.73, 7.29, 6.08], [1.33, 6.01, 9.65], [3.97, 3.4, 4.5], [1.63, 1.97, 1.8], [5.5, 2.32, 0.9], [2.15, 9.34, 7.69], [6.48, 4.75, 1.84], [10.71, 1.55, 6.93], [7.2, 5.92, 6.36], [10.75, 5.84, 1.22], [11.61, 3.96, 12.39], [3.4, 6.13, 5.72], [11.92, 5.1, 3.27], [10.36, 12.93, 5.16], [0.74, 0.46, 7.86], [11.31, 6.91, 6.56], [7.16, 0.83, 5.78], [12.43, 1.39, 1.01], [0.07, 9.61, 6.45], [0.38, 2.06, 9.78], [10.35, 6.14, 8.82], [9.42, 7.91, 1.49], [10.46, 9.56, 3.01], [12.05, 5.02, 10.21], [4.12, 0.95, 3.49], [6.79, 9.69, 13.66]], "Se": [[8.38, 11.22, 9.74], [3.12, 7.37, 2.75], [10.91, 0.64, 10.72], [9.51, 3.78, 1.03], [8.65, 0.42, 0.34], [6.58, 7.75, 10.46], [7.43, 0.45, 9.4], [3.44, 11.52, 11.02], [9.98, 8.05, 10.27], [4.08, 13.16, 8.24], [3.69, 0.58, 1.06], [12.99, 12.84, 5.33], [13.32, 8.52, 9.11], [6.55, 12.01, 13.1], [8.12, 5.37, 12.3], [10.5, 13.48, 7.67], [10.44, 5.15, 5.16]], "Si": [[8.1, 1.66, 12.87], [3.21, 9.39, 3.91], [3.82, 8.13, 0.72], [5.73, 9.29, 1.37], [8.72, 0.11, 11.25], [9.7, 7.08, 12.32], [2.95, 0.06, 6.82], [5.35, 8.37, 12.26], [10.87, 14.23, 0.13], [8.46, 12.21, 11.84], [11.6, 6.13, 13.39], [13.27, 2.68, 13.57], [9.36, 3.64, 13.14], [4.95, 7.62, 8.87], [13.63, 6.81, 10.47], [11.92, 13.86, 12.39], [9.09, 8.94, 13.67], [10.57, 12.0, 0.81], [8.3, 13.03, 8.34], [10.07, 11.05, 13.14], [3.71, 8.6, 6.07], [2.73, 7.99, 9.61]], "Te": [[7.16, 12.55, 6.19], [13.88, 6.76, 3.48], [8.46, 4.49, 8.33], [12.9, 3.31, 8.52], [1.05, 5.49, 7.02], [8.75, 11.52, 2.51], [4.72, 1.83, 6.9], [0.01, 14.18, 1.2], [2.58, 13.48, 4.56], [13.7, 7.44, 12.96], [10.12, 1.27, 4.19], [14.29, 2.26, 4.67], [6.56, 0.09, 3.27], [0.88, 10.3, 4.01], [12.29, 11.39, 11.93], [4.62, 6.32, 13.58], [14.27, 0.64, 12.23], [0.78, 3.93, 0.01], [5.69, 2.22, 12.62], [7.12, 7.58, 2.69], [3.79, 4.3, 1.74], [2.36, 3.69, 10.37], [5.89, 9.22, 7.14], [10.38, 9.33, 5.67], [4.87, 11.06, 2.93], [2.12, 9.6, 13.99], [0.12, 12.61, 9.04], [4.93, 5.32, 7.8], [6.68, 3.87, 4.47], [12.49, 10.65, 1.74]]}}, "density": {"method": "The volume that VASP's r²SCAN+rVV10 gave after the learned potential's quench.", "known_error": "It was about 4% under the measured density in 32 chalcogenide glasses and films.", "g_per_cm3": 4.46}, "thermal_conductivity": {"method": "Calculated by the harmonic theory of Allen and Feldman, in r²SCAN+rVV10 without spin, by our plane-wave PAW DFT code. That relaxed the cell's atoms again at its volume, to 0.003 eV/Å, and found its force constants by perturbation theory, at 300 eV and Γ. They were interpolated to 4×4×4 wavevectors. The long-ranged forces of the Born charges are left out in this cell, where the filled and empty levels at that k-point, which may be a defect's, lie within 0.5 eV, and the levels there are smeared by 0.05 eV. A mode's diffusivity sums its couplings to the others by the heat flux, and we gave that sum's delta function a Gaussian's standard deviation of 0.44 meV, which is four spacings of the lower half of the modes. The modes have Bose–Einstein statistics, and the structure is frozen at every temperature. Anharmonicity, the long free paths of sound waves, any electrons' heat and a film's interfaces are left out.", "known_error": "It usually reads low, and it failed its check on changes. For about 35 chalcogenide glasses and films at room temperature, it gave a median of about 0.75 of the measured value, and 0.6 to 1.15 for eight in ten. Most bulk selenides read about 0.7, as did Ge₂Sb₂Te₅, the best-measured film, while one laboratory's films and two Te-rich glasses mostly read high. It followed the changes among bulk Ge–Ga–Se glasses, but among like tellurides it did worse than assuming none. Other temperatures are unchecked, and many such glasses soften or crystallise below 600 K.", "at_300_k_w_per_m_k": 0.155, "along_x_y_and_z_at_300_k_w_per_m_k": [0.136, 0.164, 0.166], "by_temperature_w_per_m_k": {"100 K": 0.138, "150 K": 0.148, "200 K": 0.152, "250 K": 0.154, "300 K": 0.155, "400 K": 0.157, "500 K": 0.157, "600 K": 0.158}}, "run_times": ["r²SCAN+rVV10 relaxation, perturbation theory and Allen–Feldman sums in our DFT code (100 atoms): 856 s on 16 vCPUs (AMD EPYC)."]}